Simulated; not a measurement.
{"material": "amorphous La₀.₅Y₀.₅O₀.₉₁N₀.₃₉ on GaN", "family": "amorphous insulators on GaN and silicon carbide", "design": {"channel": "GaN", "host": "La", "guest": "Y", "share": 0.5, "nitrogen": 0.3}, "what": "one periodic stack of amorphous La₀.₅Y₀.₅O₀.₉₁N₀.₃₉ and GaN(0001), with two interfaces", "formula": "Ga120La22Y22H18N140O45", "method": "Quenched from the melt with the learned potential PET-MAD, and partly relaxed in r²SCAN with the channel's inner planes held. The barriers use this stack's line-up, HSE06 edges for the channel, and dielectric-dependent PBE0 edges for the vibrating glass. The channel is two mirrored halves, whose backs are capped with hydrogen and face each other across a gap.", "check_against_measurements": {"summary": "Barriers for holes were compared with 18 photoemission values from three groups, mostly of simple oxides on GaN. A change of insulator within one group's values was 0.63 eV off, against 1.03 eV for predicting no change, but among the metal oxides alone it was hardly better than predicting no change. Barriers for electrons failed the same check (1.6 eV off, no better than no change), and oxynitrides, the interface's own dipole and the other properties are unchecked.", "properties": {"barrier for holes": {"bar": "missed, with an error in a change of 0.63 eV, where 0.5 was allowed and predicting no change gives 1.03", "least_change_taken_as_resolved": "0.65 eV"}}, "failed": {"barrier for electrons": "an error in a change of 1.63 eV, against a bar of 0.50 and 1.60 for predicting no change"}}, "known_limit": "Against 12 measured cases on GaN and SiC, ten of this method's conduction edges were within about 0.8 eV, as often high as low. MgO's was about 3 eV too low, and that of an oxide of Al and Ti 1.5 eV too high. So a change in the barrier for electrons between insulators was no better than predicting none.", "caveats": ["By our own rule, a cell is partly crystallised if its cations' strongest Bragg peak is over half a perfect crystal's. Glassy ones have 0.15 to 0.4 of it, and some lie between.", "The hybrid's gaps of these glasses can miss those of real films by about 2 eV either way. Silica's is 9.9 eV against a measured 8.9 (Afanas'ev and Stesmans, 2000), and MgO's barriers on GaN are 2.3 eV for holes and 0.1 for electrons, against a measured 1.2 and 2.8 (Supardan and colleagues, 2019)."], "against_photoemission": "This very pair wasn't compared. In the check's La₂O₃ on GaN, the barrier for holes is 0.97 eV below one group's measured value. Nitrogen moves the valence edge, and this design may miss by another amount.", "quench_ps": 13.8, "partly_crystallised": false, "strongest_bragg_peak_of_the_cations": 0.402, "barriers_ev": {"electrons": 0.712, "holes": -0.71}, "r2scan_gap_at_one_k_point_ev": 1.385, "largest_force_left_ev_angstrom": 0.179, "structure_from_learned_potential": {"lattice_angstrom": [[9.567, 5.524, 0.0], [-9.567, 5.524, 0.0], [0.0, 0.0, 49.107]], "sites_fractional": [["Ga", 0.0035, 0.5141, 0.5707], ["Ga", 0.181, 0.8395, 0.5698], ["Ga", 0.0232, 0.0072, 0.5746], ["Ga", 0.1644, 0.3363, 0.5634], ["Ga", 0.3374, 0.6713, 0.5646], ["Ga", 0.3156, 0.1566, 0.574], ["Ga", 0.5015, 0.4934, 0.5763], ["Ga", 0.6718, 0.8428, 0.5696], ["Ga", 0.4805, 0.9896, 0.5696], ["Ga", 0.666, 0.322, 0.5766], ["Ga", 0.8307, 0.6652, 0.5745], ["Ga", 0.8418, 0.1624, 0.5744], ["N", 0.173, 0.6726, 0.5561], ["N", 0.328, 0.0076, 0.5552], ["N", 0.1678, 0.1739, 0.5559], ["N", 0.3371, 0.5019, 0.5595], ["N", 0.502, 0.8345, 0.5558], ["N", 0.4955, 0.3243, 0.5617], ["N", 0.6631, 0.666, 0.5601], ["N", 0.8495, 0.0017, 0.5591], ["N", 0.6655, 0.1549, 0.5604], ["N", 0.8277, 0.4973, 0.5596], ["N", 0.004, 0.83, 0.5607], ["N", 0.9978, 0.3392, 0.5589], ["Ga", 0.1659, 0.6675, 0.5167], ["Ga", 0.3328, 0.0015, 0.5168], ["Ga", 0.167, 0.1648, 0.517], ["Ga", 0.3365, 0.5005, 0.5174], ["Ga", 0.5021, 0.8354, 0.5167], ["Ga", 0.4995, 0.3309, 0.5207], ["Ga", 0.6663, 0.6659, 0.5197], ["Ga", 0.8369, 0.0014, 0.5192], ["Ga", 0.667, 0.1661, 0.52], ["Ga", 0.8305, 0.4992, 0.5196], ["Ga", 0.9993, 0.8325, 0.5195], ["Ga", 0.9967, 0.3333, 0.518], ["N", 0.0, 0.5, 0.5054], ["N", 0.1667, 0.8333, 0.5054], ["N", 0.0, 0.0, 0.5054], ["N", 0.1667, 0.3333, 0.5054], ["N", 0.3333, 0.6667, 0.5054], ["N", 0.3333, 0.1667, 0.5054], ["N", 0.5, 0.5, 0.5054], ["N", 0.6667, 0.8333, 0.5054], ["N", 0.5, 0.0, 0.5054], ["N", 0.6667, 0.3333, 0.5054], ["N", 0.8333, 0.6667, 0.5054], ["N", 0.8333, 0.1667, 0.5054], ["Ga", 0.0, 0.5, 0.4656], ["Ga", 0.1667, 0.8333, 0.4656], ["Ga", 0.0, 0.0, 0.4656], ["Ga", 0.1667, 0.3333, 0.4656], ["Ga", 0.3333, 0.6667, 0.4656], ["Ga", 0.3333, 0.1667, 0.4656], ["Ga", 0.5, 0.5, 0.4656], ["Ga", 0.6667, 0.8333, 0.4656], ["Ga", 0.5, 0.0, 0.4656], ["Ga", 0.6667, 0.3333, 0.4656], ["Ga", 0.8333, 0.6667, 0.4656], ["Ga", 0.8333, 0.1667, 0.4656], ["N", 0.1667, 0.6667, 0.4525], ["N", 0.3333, 1.0, 0.4525], ["N", 0.1667, 0.1667, 0.4525], ["N", 0.3333, 0.5, 0.4525], ["N", 0.5, 0.8333, 0.4525], ["N", 0.5, 0.3333, 0.4525], ["N", 0.6667, 0.6667, 0.4525], ["N", 0.8333, 1.0, 0.4525], ["N", 0.6667, 0.1667, 0.4525], ["N", 0.8333, 0.5, 0.4525], ["N", 0.0, 0.8333, 0.4525], ["N", 1.0, 0.3333, 0.4525], ["Ga", 0.1667, 0.6667, 0.4127], ["Ga", 0.3333, 1.0, 0.4127], ["Ga", 0.1667, 0.1667, 0.4127], ["Ga", 0.3333, 0.5, 0.4127], ["Ga", 0.5, 0.8333, 0.4127], ["Ga", 0.5, 0.3333, 0.4127], ["Ga", 0.6667, 0.6667, 0.4127], ["Ga", 0.8333, 1.0, 0.4127], ["Ga", 0.6667, 0.1667, 0.4127], ["Ga", 0.8333, 0.5, 0.4127], ["Ga", 0.0, 0.8333, 0.4127], ["Ga", 1.0, 0.3333, 0.4127], ["N", 0.0, 0.5, 0.3997], ["N", 0.1667, 0.8333, 0.3997], ["N", 0.0, 0.0, 0.3997], ["N", 0.1667, 0.3333, 0.3997], ["N", 0.3333, 0.6667, 0.3997], ["N", 0.3333, 0.1667, 0.3997], ["N", 0.5, 0.5, 0.3997], ["N", 0.6667, 0.8333, 0.3997], ["N", 0.5, 0.0, 0.3997], ["N", 0.6667, 0.3333, 0.3997], ["N", 0.8333, 0.6667, 0.3997], ["N", 0.8333, 0.1667, 0.3997], ["Ga", 0.0, 0.5, 0.3598], ["Ga", 0.1667, 0.8333, 0.3598], ["Ga", 0.0, 0.0, 0.3598], ["Ga", 0.1667, 0.3333, 0.3598], ["Ga", 0.3333, 0.6667, 0.3598], ["Ga", 0.3333, 0.1667, 0.3598], ["Ga", 0.5, 0.5, 0.3598], ["Ga", 0.6667, 0.8333, 0.3598], ["Ga", 0.5, 0.0, 0.3598], ["Ga", 0.6667, 0.3333, 0.3598], ["Ga", 0.8333, 0.6667, 0.3598], ["Ga", 0.8333, 0.1667, 0.3598], ["N", 0.1667, 0.6667, 0.3468], ["N", 0.3333, 1.0, 0.3468], ["N", 0.1667, 0.1667, 0.3468], ["N", 0.3333, 0.5, 0.3468], ["N", 0.5, 0.8333, 0.3468], ["N", 0.5, 0.3333, 0.3468], ["N", 0.6667, 0.6667, 0.3468], ["N", 0.8333, 1.0, 0.3468], ["N", 0.6667, 0.1667, 0.3468], ["N", 0.8333, 0.5, 0.3468], ["N", 0.0, 0.8333, 0.3468], ["N", 1.0, 0.3333, 0.3468], ["H", 0.3333, 1.0, 0.326], ["H", 0.1667, 0.1667, 0.326], ["H", 0.3333, 0.5, 0.326], ["H", 0.5, 0.8333, 0.326], ["H", 0.6667, 0.6667, 0.326], ["H", 0.6667, 0.1667, 0.326], ["H", 0.8333, 0.5, 0.326], ["H", 0.0, 0.8333, 0.326], ["H", 1.0, 0.3333, 0.326], ["Ga", 0.0002, 0.5, 0.0086], ["Ga", 0.1673, 0.8308, 0.9988], ["Ga", 0.0058, 0.9986, 0.9946], ["Ga", 0.1656, 0.3336, 0.998], ["Ga", 0.3363, 0.6629, 0.998], ["Ga", 0.3354, 0.1718, 0.0008], ["Ga", 0.5054, 0.5008, 0.9986], ["Ga", 0.6723, 0.8348, 0.0093], ["Ga", 0.5052, 0.0058, 0.997], ["Ga", 0.6676, 0.3341, 0.0004], ["Ga", 0.8365, 0.6699, 0.9994], ["Ga", 0.8337, 0.1653, 0.0037], ["N", 0.172, 0.6661, 0.0128], ["N", 0.3351, 0.9995, 0.0116], ["N", 0.164, 0.1672, 0.0121], ["N", 0.3355, 0.498, 0.0117], ["N", 0.5011, 0.8337, 0.012], ["N", 0.5042, 0.3369, 0.0137], ["N", 0.6691, 0.6654, 0.0139], ["N", 0.8413, 0.0001, 0.014], ["N", 0.6666, 0.1675, 0.0139], ["N", 0.8342, 0.5026, 0.0138], ["N", 0.0032, 0.8343, 0.0124], ["N", 0.0033, 0.3345, 0.0143], ["Ga", 0.1697, 0.6694, 0.0535], ["Ga", 0.3338, 0.0004, 0.052], ["Ga", 0.1656, 0.1662, 0.0519], ["Ga", 0.3335, 0.4991, 0.0519], ["Ga", 0.4977, 0.8339, 0.0532], ["Ga", 0.5001, 0.3336, 0.053], ["Ga", 0.6665, 0.6636, 0.054], ["Ga", 0.8375, 0.0017, 0.054], ["Ga", 0.6653, 0.1665, 0.0531], ["Ga", 0.8312, 0.5001, 0.054], ["Ga", 0.0008, 0.8347, 0.052], ["Ga", 0.0017, 0.3322, 0.0543], ["N", 0.0, 0.5, 0.0659], ["N", 0.1667, 0.8333, 0.0659], ["N", 0.0, 0.0, 0.0659], ["N", 0.1667, 0.3333, 0.0659], ["N", 0.3333, 0.6667, 0.0659], ["N", 0.3333, 0.1667, 0.0659], ["N", 0.5, 0.5, 0.0659], ["N", 0.6667, 0.8333, 0.0659], ["N", 0.5, 0.0, 0.0659], ["N", 0.6667, 0.3333, 0.0659], ["N", 0.8333, 0.6667, 0.0659], ["N", 0.8333, 0.1667, 0.0659], ["Ga", 0.0, 0.5, 0.1058], ["Ga", 0.1667, 0.8333, 0.1058], ["Ga", 0.0, 0.0, 0.1058], ["Ga", 0.1667, 0.3333, 0.1058], ["Ga", 0.3333, 0.6667, 0.1058], ["Ga", 0.3333, 0.1667, 0.1058], ["Ga", 0.5, 0.5, 0.1058], ["Ga", 0.6667, 0.8333, 0.1058], ["Ga", 0.5, 0.0, 0.1058], ["Ga", 0.6667, 0.3333, 0.1058], ["Ga", 0.8333, 0.6667, 0.1058], ["Ga", 0.8333, 0.1667, 0.1058], ["N", 0.1667, 0.6667, 0.1188], ["N", 0.3333, 1.0, 0.1188], ["N", 0.1667, 0.1667, 0.1188], ["N", 0.3333, 0.5, 0.1188], ["N", 0.5, 0.8333, 0.1188], ["N", 0.5, 0.3333, 0.1188], ["N", 0.6667, 0.6667, 0.1188], ["N", 0.8333, 1.0, 0.1188], ["N", 0.6667, 0.1667, 0.1188], ["N", 0.8333, 0.5, 0.1188], ["N", 0.0, 0.8333, 0.1188], ["N", 1.0, 0.3333, 0.1188], ["Ga", 0.1667, 0.6667, 0.1587], ["Ga", 0.3333, 1.0, 0.1587], ["Ga", 0.1667, 0.1667, 0.1587], ["Ga", 0.3333, 0.5, 0.1587], ["Ga", 0.5, 0.8333, 0.1587], ["Ga", 0.5, 0.3333, 0.1587], ["Ga", 0.6667, 0.6667, 0.1587], ["Ga", 0.8333, 1.0, 0.1587], ["Ga", 0.6667, 0.1667, 0.1587], ["Ga", 0.8333, 0.5, 0.1587], ["Ga", 0.0, 0.8333, 0.1587], ["Ga", 1.0, 0.3333, 0.1587], ["N", 0.0, 0.5, 0.1717], ["N", 0.1667, 0.8333, 0.1717], ["N", 0.0, 0.0, 0.1717], ["N", 0.1667, 0.3333, 0.1717], ["N", 0.3333, 0.6667, 0.1717], ["N", 0.3333, 0.1667, 0.1717], ["N", 0.5, 0.5, 0.1717], ["N", 0.6667, 0.8333, 0.1717], ["N", 0.5, 0.0, 0.1717], ["N", 0.6667, 0.3333, 0.1717], ["N", 0.8333, 0.6667, 0.1717], ["N", 0.8333, 0.1667, 0.1717], ["Ga", 0.0, 0.5, 0.2116], ["Ga", 0.1667, 0.8333, 0.2116], ["Ga", 0.0, 0.0, 0.2116], ["Ga", 0.1667, 0.3333, 0.2116], ["Ga", 0.3333, 0.6667, 0.2116], ["Ga", 0.3333, 0.1667, 0.2116], ["Ga", 0.5, 0.5, 0.2116], ["Ga", 0.6667, 0.8333, 0.2116], ["Ga", 0.5, 0.0, 0.2116], ["Ga", 0.6667, 0.3333, 0.2116], ["Ga", 0.8333, 0.6667, 0.2116], ["Ga", 0.8333, 0.1667, 0.2116], ["N", 0.1667, 0.6667, 0.2246], ["N", 0.3333, 1.0, 0.2246], ["N", 0.1667, 0.1667, 0.2246], ["N", 0.3333, 0.5, 0.2246], ["N", 0.5, 0.8333, 0.2246], ["N", 0.5, 0.3333, 0.2246], ["N", 0.6667, 0.6667, 0.2246], ["N", 0.8333, 1.0, 0.2246], ["N", 0.6667, 0.1667, 0.2246], ["N", 0.8333, 0.5, 0.2246], ["N", 0.0, 0.8333, 0.2246], ["N", 1.0, 0.3333, 0.2246], ["H", 0.3333, 1.0, 0.2454], ["H", 0.1667, 0.1667, 0.2454], ["H", 0.3333, 0.5, 0.2454], ["H", 0.5, 0.8333, 0.2454], ["H", 0.6667, 0.6667, 0.2454], ["H", 0.6667, 0.1667, 0.2454], ["H", 0.8333, 0.5, 0.2454], ["H", 0.0, 0.8333, 0.2454], ["H", 1.0, 0.3333, 0.2454], ["Y", 0.9854, 0.5569, 0.7507], ["Y", 0.9709, 0.1502, 0.9375], ["O", 0.7539, 0.0297, 0.9187], ["Y", 0.4682, 0.7023, 0.7501], ["O", 0.3343, 0.1934, 0.907], ["O", 0.3475, 0.1133, 0.657], ["O", 0.823, 0.42, 0.6686], ["O", 0.3468, 0.1994, 0.9641], ["O", 0.5196, 0.4041, 0.6727], ["O", 0.1484, 0.5446, 0.7829], ["Y", 0.9984, 0.8024, 0.9362], ["La", 0.2751, 0.9431, 0.7402], ["O", 0.3806, 0.1886, 0.8215], ["O", 0.8808, 0.338, 0.7667], ["Y", 0.5287, 0.7474, 0.8185], ["O", 0.5294, 0.5153, 0.9615], ["La", 0.9364, 0.2769, 0.7008], ["La", 0.9668, 0.0731, 0.6421], ["O", 0.0518, 0.5711, 0.6058], ["N", 0.5244, 0.4286, 0.7625], ["O", 0.1733, 0.7596, 0.667], ["N", 0.1606, 0.0634, 0.6066], ["La", 0.9521, 0.9754, 0.7334], ["O", 0.5233, 0.8722, 0.7826], ["Y", 0.6237, 0.0647, 0.6209], ["Y", 0.7014, 0.0668, 0.7649], ["N", 0.8854, 0.2683, 0.8451], ["O", 0.4733, 0.8363, 0.9015], ["N", 0.6856, 0.8678, 0.8503], ["La", 0.5553, 0.204, 0.6828], ["N", 0.6242, 0.1855, 0.7902], ["O", 0.1719, 0.8665, 0.9066], ["La", 0.2852, 0.6433, 0.6874], ["N", 0.026, 0.7978, 0.7324], ["O", 0.0312, 0.6033, 0.8456], ["Y", 0.2448, 0.9257, 0.6342], ["O", 0.1296, 0.2518, 0.8112], ["N", 0.4058, 0.5243, 0.8384], ["La", 0.1664, 0.4517, 0.8412], ["O", 0.6879, 0.3491, 0.9634], ["La", 0.8246, 0.6942, 0.8338], ["O", 0.3304, 0.7652, 0.8297], ["Y", 0.8023, 0.3627, 0.8123], ["O", 0.1589, 0.8029, 0.9617], ["Y", 0.5004, 0.4243, 0.8094], ["Y", 0.1355, 0.7043, 0.807], ["La", 0.4781, 0.6358, 0.8811], ["O", 0.8074, 0.6673, 0.6117], ["O", 0.3824, 0.5358, 0.718], ["Y", 0.7395, 0.6379, 0.7621], ["O", 0.9038, 0.6035, 0.7911], ["O", 0.826, 0.6628, 0.9625], ["La", 0.1372, 0.5533, 0.934], ["O", 0.8935, 0.0733, 0.7782], ["N", 0.0078, 0.9913, 0.9564], ["La", 0.3273, 0.3024, 0.732], ["O", 0.7689, 0.6732, 0.6688], ["O", 0.4575, 0.0327, 0.859], ["O", 0.6784, 0.4369, 0.8363], ["N", 0.6651, 0.6656, 0.8022], ["N", 0.7016, 0.1376, 0.7218], ["La", 0.9518, 0.3862, 0.6321], ["La", 0.488, 0.2667, 0.8718], ["La", 0.3454, 0.3621, 0.9356], ["O", 0.8464, 0.1642, 0.9674], ["Y", 0.4474, 0.0225, 0.8137], ["O", 0.074, 0.2454, 0.7322], ["O", 0.9498, 0.3409, 0.9193], ["O", 0.8721, 0.0284, 0.6895], ["Y", 0.6986, 0.4977, 0.9335], ["O", 0.5422, 0.4933, 0.9032], ["La", 0.3223, 0.3003, 0.6419], ["O", 0.7843, 0.5046, 0.7312], ["La", 0.6277, 0.7122, 0.632], ["O", 0.1496, 0.3489, 0.9599], ["La", 0.5675, 0.8427, 0.9435], ["N", 0.3926, 0.9295, 0.6045], ["O", 0.0044, 0.9251, 0.8252], ["La", 0.9543, 0.6591, 0.6895], ["N", 0.433, 0.1694, 0.7238], ["Y", 0.6289, 0.2967, 0.7494], ["O", 0.3446, 0.6622, 0.9603], ["N", 0.6696, 0.2745, 0.8984], ["La", 0.6579, 0.0415, 0.877], ["La", 0.8893, 0.0592, 0.8267], ["O", 0.5944, 0.0288, 0.6634], ["O", 0.1792, 0.0928, 0.7568], ["La", 0.337, 0.027, 0.9367], ["Y", 0.7199, 0.2066, 0.9388], ["O", 0.9048, 0.5893, 0.9122], ["O", 0.2507, 0.9199, 0.79], ["N", 0.868, 0.1607, 0.6129], ["N", 0.5261, 0.0105, 0.9588], ["Y", 0.0563, 0.3058, 0.7731], ["O", 0.5266, 0.72, 0.674], ["N", 0.6818, 0.7785, 0.7334], ["N", 0.4904, 0.4815, 0.6148], ["N", 0.224, 0.5552, 0.8892], ["Y", 0.5977, 0.6007, 0.6984], ["Y", 0.1817, 0.0786, 0.8012], ["Y", 0.8883, 0.4193, 0.8831], ["O", 0.4076, 0.812, 0.7211], ["O", 0.6528, 0.8825, 0.6056], ["O", 0.0688, 0.5297, 0.7117], ["Y", 0.6417, 0.9362, 0.698], ["La", 0.2593, 0.7908, 0.8745], ["N", 0.6866, 0.2996, 0.6145], ["Y", 0.6965, 0.4756, 0.6374], ["N", 0.0952, 0.2968, 0.6579]]}, "structure_after_r2scan": {"lattice_angstrom": [[9.567, 5.524, 0.0], [-9.567, 5.524, 0.0], [0.0, 0.0, 49.107]], "sites_fractional": [["Ga", 0.0011, 0.51, 0.5701], ["Ga", 0.1788, 0.8353, 0.5699], ["Ga", 0.0208, 0.0052, 0.5743], ["Ga", 0.1647, 0.3421, 0.5645], ["Ga", 0.3308, 0.6907, 0.5729], ["Ga", 0.3139, 0.1591, 0.5727], ["Ga", 0.4932, 0.494, 0.5762], ["Ga", 0.6674, 0.8417, 0.5692], ["Ga", 0.4745, 0.9823, 0.5679], ["Ga", 0.6614, 0.3222, 0.5757], ["Ga", 0.8268, 0.663, 0.5743], ["Ga", 0.8393, 0.162, 0.5738], ["N", 0.1652, 0.668, 0.5553], ["N", 0.3259, 0.0091, 0.5552], ["N", 0.165, 0.1765, 0.5563], ["N", 0.3332, 0.5127, 0.5611], ["N", 0.4997, 0.8321, 0.5552], ["N", 0.4926, 0.3271, 0.561], ["N", 0.6605, 0.6656, 0.5601], ["N", 0.8465, 0.0004, 0.5592], ["N", 0.66, 0.1523, 0.5604], ["N", 0.8252, 0.4957, 0.5595], ["N", 0.0015, 0.8287, 0.5605], ["N", 0.9941, 0.3357, 0.5582], ["Ga", 0.1671, 0.6669, 0.5171], ["Ga", 0.3324, 0.0016, 0.5168], ["Ga", 0.1667, 0.166, 0.5173], ["Ga", 0.3368, 0.5049, 0.5193], ["Ga", 0.4999, 0.8326, 0.517], ["Ga", 0.4991, 0.3319, 0.5205], ["Ga", 0.6657, 0.6659, 0.5199], ["Ga", 0.8364, 0.0009, 0.5193], ["Ga", 0.666, 0.1654, 0.5199], ["Ga", 0.8309, 0.4994, 0.5197], ["Ga", 0.9993, 0.8319, 0.5198], ["Ga", 0.9972, 0.3333, 0.518], ["N", 0.0, 0.5, 0.5054], ["N", 0.1667, 0.8333, 0.5054], ["N", 0.0, 0.0, 0.5054], ["N", 0.1667, 0.3333, 0.5054], ["N", 0.3333, 0.6667, 0.5054], ["N", 0.3333, 0.1667, 0.5054], ["N", 0.5, 0.5, 0.5054], ["N", 0.6667, 0.8333, 0.5054], ["N", 0.5, 0.0, 0.5054], ["N", 0.6667, 0.3333, 0.5054], ["N", 0.8333, 0.6667, 0.5054], ["N", 0.8333, 0.1667, 0.5054], ["Ga", 0.0, 0.5, 0.4656], ["Ga", 0.1667, 0.8333, 0.4656], ["Ga", 0.0, 0.0, 0.4656], ["Ga", 0.1667, 0.3333, 0.4656], ["Ga", 0.3333, 0.6667, 0.4656], ["Ga", 0.3333, 0.1667, 0.4656], ["Ga", 0.5, 0.5, 0.4656], ["Ga", 0.6667, 0.8333, 0.4656], ["Ga", 0.5, 0.0, 0.4656], ["Ga", 0.6667, 0.3333, 0.4656], ["Ga", 0.8333, 0.6667, 0.4656], ["Ga", 0.8333, 0.1667, 0.4656], ["N", 0.1667, 0.6667, 0.4525], ["N", 0.3333, 1.0, 0.4525], ["N", 0.1667, 0.1667, 0.4525], ["N", 0.3333, 0.5, 0.4525], ["N", 0.5, 0.8333, 0.4525], ["N", 0.5, 0.3333, 0.4525], ["N", 0.6667, 0.6667, 0.4525], ["N", 0.8333, 1.0, 0.4525], ["N", 0.6667, 0.1667, 0.4525], ["N", 0.8333, 0.5, 0.4525], ["N", 0.0, 0.8333, 0.4525], ["N", 1.0, 0.3333, 0.4525], ["Ga", 0.1667, 0.6667, 0.4127], ["Ga", 0.3333, 1.0, 0.4127], ["Ga", 0.1667, 0.1667, 0.4127], ["Ga", 0.3333, 0.5, 0.4127], ["Ga", 0.5, 0.8333, 0.4127], ["Ga", 0.5, 0.3333, 0.4127], ["Ga", 0.6667, 0.6667, 0.4127], ["Ga", 0.8333, 1.0, 0.4127], ["Ga", 0.6667, 0.1667, 0.4127], ["Ga", 0.8333, 0.5, 0.4127], ["Ga", 0.0, 0.8333, 0.4127], ["Ga", 1.0, 0.3333, 0.4127], ["N", 0.0, 0.5, 0.3997], ["N", 0.1667, 0.8333, 0.3997], ["N", 0.0, 0.0, 0.3997], ["N", 0.1667, 0.3333, 0.3997], ["N", 0.3333, 0.6667, 0.3997], ["N", 0.3333, 0.1667, 0.3997], ["N", 0.5, 0.5, 0.3997], ["N", 0.6667, 0.8333, 0.3997], ["N", 0.5, 0.0, 0.3997], ["N", 0.6667, 0.3333, 0.3997], ["N", 0.8333, 0.6667, 0.3997], ["N", 0.8333, 0.1667, 0.3997], ["Ga", 0.0, 0.5, 0.3598], ["Ga", 0.1667, 0.8333, 0.3598], ["Ga", 0.0, 0.0, 0.3598], ["Ga", 0.1667, 0.3333, 0.3598], ["Ga", 0.3333, 0.6667, 0.3598], ["Ga", 0.3333, 0.1667, 0.3598], ["Ga", 0.5, 0.5, 0.3598], ["Ga", 0.6667, 0.8333, 0.3598], ["Ga", 0.5, 0.0, 0.3598], ["Ga", 0.6667, 0.3333, 0.3598], ["Ga", 0.8333, 0.6667, 0.3598], ["Ga", 0.8333, 0.1667, 0.3598], ["N", 0.1667, 0.6667, 0.3468], ["N", 0.3333, 1.0, 0.3468], ["N", 0.1667, 0.1667, 0.3468], ["N", 0.3333, 0.5, 0.3468], ["N", 0.5, 0.8333, 0.3468], ["N", 0.5, 0.3333, 0.3468], ["N", 0.6667, 0.6667, 0.3468], ["N", 0.8333, 1.0, 0.3468], ["N", 0.6667, 0.1667, 0.3468], ["N", 0.8333, 0.5, 0.3468], ["N", 0.0, 0.8333, 0.3468], ["N", 1.0, 0.3333, 0.3468], ["H", 0.3333, 1.0, 0.326], ["H", 0.1667, 0.1667, 0.326], ["H", 0.3333, 0.5, 0.326], ["H", 0.5, 0.8333, 0.326], ["H", 0.6667, 0.6667, 0.326], ["H", 0.6667, 0.1667, 0.326], ["H", 0.8333, 0.5, 0.326], ["H", 0.0, 0.8333, 0.326], ["H", 1.0, 0.3333, 0.326], ["Ga", 0.0001, 0.5, 0.0079], ["Ga", 0.1689, 0.8333, 0.9987], ["Ga", 0.0041, 0.9955, 0.9942], ["Ga", 0.1653, 0.3314, 0.9975], ["Ga", 0.3343, 0.6607, 0.9983], ["Ga", 0.3355, 0.1719, 0.9997], ["Ga", 0.5061, 0.5003, 0.9978], ["Ga", 0.6719, 0.8343, 0.0087], ["Ga", 0.5041, 0.0042, 0.9965], ["Ga", 0.6684, 0.3329, 0.0006], ["Ga", 0.8378, 0.6682, 0.9991], ["Ga", 0.8348, 0.1655, 0.0031], ["N", 0.1713, 0.6668, 0.0129], ["N", 0.3363, 0.0014, 0.0118], ["N", 0.1637, 0.1656, 0.0117], ["N", 0.3356, 0.4959, 0.0118], ["N", 0.5004, 0.832, 0.0121], ["N", 0.5044, 0.3364, 0.0133], ["N", 0.6701, 0.6655, 0.0134], ["N", 0.8405, 0.9997, 0.0138], ["N", 0.6671, 0.1657, 0.0138], ["N", 0.8342, 0.5013, 0.0142], ["N", 0.0032, 0.8331, 0.0126], ["N", 0.0044, 0.335, 0.0142], ["Ga", 0.1693, 0.6694, 0.0533], ["Ga", 0.3339, 0.0009, 0.0517], ["Ga", 0.1656, 0.166, 0.0515], ["Ga", 0.3334, 0.4984, 0.0517], ["Ga", 0.4978, 0.8339, 0.0529], ["Ga", 0.4998, 0.3335, 0.0525], ["Ga", 0.6666, 0.6635, 0.0535], ["Ga", 0.8375, 0.0016, 0.0536], ["Ga", 0.6653, 0.1661, 0.0528], ["Ga", 0.8314, 0.5001, 0.0538], ["Ga", 0.0008, 0.8346, 0.0518], ["Ga", 0.0018, 0.3325, 0.0539], ["N", 0.0, 0.5, 0.0659], ["N", 0.1667, 0.8333, 0.0659], ["N", 0.0, 0.0, 0.0659], ["N", 0.1667, 0.3333, 0.0659], ["N", 0.3333, 0.6667, 0.0659], ["N", 0.3333, 0.1667, 0.0659], ["N", 0.5, 0.5, 0.0659], ["N", 0.6667, 0.8333, 0.0659], ["N", 0.5, 0.0, 0.0659], ["N", 0.6667, 0.3333, 0.0659], ["N", 0.8333, 0.6667, 0.0659], ["N", 0.8333, 0.1667, 0.0659], ["Ga", 0.0, 0.5, 0.1058], ["Ga", 0.1667, 0.8333, 0.1058], ["Ga", 0.0, 0.0, 0.1058], ["Ga", 0.1667, 0.3333, 0.1058], ["Ga", 0.3333, 0.6667, 0.1058], ["Ga", 0.3333, 0.1667, 0.1058], ["Ga", 0.5, 0.5, 0.1058], ["Ga", 0.6667, 0.8333, 0.1058], ["Ga", 0.5, 0.0, 0.1058], ["Ga", 0.6667, 0.3333, 0.1058], ["Ga", 0.8333, 0.6667, 0.1058], ["Ga", 0.8333, 0.1667, 0.1058], ["N", 0.1667, 0.6667, 0.1188], ["N", 0.3333, 1.0, 0.1188], ["N", 0.1667, 0.1667, 0.1188], ["N", 0.3333, 0.5, 0.1188], ["N", 0.5, 0.8333, 0.1188], ["N", 0.5, 0.3333, 0.1188], ["N", 0.6667, 0.6667, 0.1188], ["N", 0.8333, 1.0, 0.1188], ["N", 0.6667, 0.1667, 0.1188], ["N", 0.8333, 0.5, 0.1188], ["N", 0.0, 0.8333, 0.1188], ["N", 1.0, 0.3333, 0.1188], ["Ga", 0.1667, 0.6667, 0.1587], ["Ga", 0.3333, 1.0, 0.1587], ["Ga", 0.1667, 0.1667, 0.1587], ["Ga", 0.3333, 0.5, 0.1587], ["Ga", 0.5, 0.8333, 0.1587], ["Ga", 0.5, 0.3333, 0.1587], ["Ga", 0.6667, 0.6667, 0.1587], ["Ga", 0.8333, 1.0, 0.1587], ["Ga", 0.6667, 0.1667, 0.1587], ["Ga", 0.8333, 0.5, 0.1587], ["Ga", 0.0, 0.8333, 0.1587], ["Ga", 1.0, 0.3333, 0.1587], ["N", 0.0, 0.5, 0.1717], ["N", 0.1667, 0.8333, 0.1717], ["N", 0.0, 0.0, 0.1717], ["N", 0.1667, 0.3333, 0.1717], ["N", 0.3333, 0.6667, 0.1717], ["N", 0.3333, 0.1667, 0.1717], ["N", 0.5, 0.5, 0.1717], ["N", 0.6667, 0.8333, 0.1717], ["N", 0.5, 0.0, 0.1717], ["N", 0.6667, 0.3333, 0.1717], ["N", 0.8333, 0.6667, 0.1717], ["N", 0.8333, 0.1667, 0.1717], ["Ga", 0.0, 0.5, 0.2116], ["Ga", 0.1667, 0.8333, 0.2116], ["Ga", 0.0, 0.0, 0.2116], ["Ga", 0.1667, 0.3333, 0.2116], ["Ga", 0.3333, 0.6667, 0.2116], ["Ga", 0.3333, 0.1667, 0.2116], ["Ga", 0.5, 0.5, 0.2116], ["Ga", 0.6667, 0.8333, 0.2116], ["Ga", 0.5, 0.0, 0.2116], ["Ga", 0.6667, 0.3333, 0.2116], ["Ga", 0.8333, 0.6667, 0.2116], ["Ga", 0.8333, 0.1667, 0.2116], ["N", 0.1667, 0.6667, 0.2246], ["N", 0.3333, 1.0, 0.2246], ["N", 0.1667, 0.1667, 0.2246], ["N", 0.3333, 0.5, 0.2246], ["N", 0.5, 0.8333, 0.2246], ["N", 0.5, 0.3333, 0.2246], ["N", 0.6667, 0.6667, 0.2246], ["N", 0.8333, 1.0, 0.2246], ["N", 0.6667, 0.1667, 0.2246], ["N", 0.8333, 0.5, 0.2246], ["N", 0.0, 0.8333, 0.2246], ["N", 1.0, 0.3333, 0.2246], ["H", 0.3333, 1.0, 0.2454], ["H", 0.1667, 0.1667, 0.2454], ["H", 0.3333, 0.5, 0.2454], ["H", 0.5, 0.8333, 0.2454], ["H", 0.6667, 0.6667, 0.2454], ["H", 0.6667, 0.1667, 0.2454], ["H", 0.8333, 0.5, 0.2454], ["H", 0.0, 0.8333, 0.2454], ["H", 1.0, 0.3333, 0.2454], ["Y", 0.9762, 0.5533, 0.7515], ["Y", 0.9677, 0.1393, 0.9366], ["O", 0.7503, 0.0189, 0.9194], ["Y", 0.4135, 0.6816, 0.7488], ["O", 0.3139, 0.1952, 0.9056], ["O", 0.3586, 0.092, 0.6509], ["O", 0.7936, 0.4067, 0.6687], ["O", 0.3459, 0.1998, 0.9632], ["O", 0.4885, 0.3819, 0.6735], ["O", 0.1902, 0.5709, 0.7728], ["Y", 0.0006, 0.7952, 0.9357], ["La", 0.2557, 0.9307, 0.7413], ["O", 0.3749, 0.186, 0.8228], ["O", 0.8955, 0.3432, 0.7712], ["Y", 0.5239, 0.7383, 0.8168], ["O", 0.5352, 0.5199, 0.961], ["La", 0.9177, 0.2627, 0.7013], ["La", 0.9437, 0.0637, 0.6426], ["O", 0.0533, 0.5536, 0.6055], ["N", 0.4967, 0.4131, 0.7621], ["O", 0.1389, 0.744, 0.6648], ["N", 0.151, 0.0534, 0.6066], ["La", 0.9331, 0.9619, 0.7342], ["O", 0.5068, 0.8525, 0.7804], ["Y", 0.6242, 0.0699, 0.6201], ["Y", 0.684, 0.0481, 0.7653], ["N", 0.8558, 0.2445, 0.8468], ["O", 0.4699, 0.832, 0.9009], ["N", 0.6721, 0.8633, 0.8491], ["La", 0.544, 0.1929, 0.6825], ["N", 0.6143, 0.1748, 0.7896], ["O", 0.175, 0.8595, 0.9058], ["La", 0.2564, 0.6314, 0.6854], ["N", 0.0048, 0.7855, 0.7323], ["O", 0.0785, 0.5764, 0.847], ["Y", 0.2208, 0.9018, 0.632], ["O", 0.1212, 0.2432, 0.8122], ["N", 0.4027, 0.5207, 0.8392], ["La", 0.16, 0.4104, 0.8513], ["O", 0.6928, 0.3431, 0.9641], ["La", 0.8339, 0.6851, 0.8292], ["O", 0.3531, 0.7908, 0.8303], ["Y", 0.7967, 0.3473, 0.8124], ["O", 0.1674, 0.816, 0.9617], ["Y", 0.4942, 0.418, 0.8097], ["Y", 0.1616, 0.6868, 0.8064], ["La", 0.5019, 0.6404, 0.8801], ["O", 0.7965, 0.6558, 0.6114], ["O", 0.3498, 0.5211, 0.7156], ["Y", 0.7015, 0.6224, 0.7584], ["O", 0.9295, 0.595, 0.7957], ["O", 0.8363, 0.651, 0.9626], ["La", 0.1323, 0.5341, 0.9335], ["O", 0.8827, 0.0649, 0.7777], ["N", 0.9972, 0.9786, 0.9563], ["La", 0.3073, 0.2873, 0.7299], ["O", 0.7378, 0.6565, 0.6683], ["O", 0.4517, 0.0357, 0.8616], ["O", 0.6779, 0.4299, 0.8367], ["N", 0.6649, 0.6542, 0.801], ["N", 0.6862, 0.1254, 0.7231], ["La", 0.94, 0.3826, 0.6335], ["La", 0.4821, 0.265, 0.872], ["La", 0.3469, 0.3723, 0.9336], ["O", 0.8555, 0.1704, 0.9671], ["Y", 0.4398, 0.0204, 0.8157], ["O", 0.0575, 0.2327, 0.7316], ["O", 0.9433, 0.3249, 0.916], ["O", 0.8564, 0.0134, 0.6906], ["Y", 0.6988, 0.487, 0.9334], ["O", 0.5504, 0.4878, 0.9025], ["La", 0.307, 0.2813, 0.6409], ["O", 0.7682, 0.487, 0.7344], ["La", 0.6122, 0.7058, 0.6315], ["O", 0.1466, 0.3411, 0.9596], ["La", 0.5542, 0.8295, 0.9427], ["N", 0.3396, 0.8559, 0.598], ["O", 0.9997, 0.9254, 0.8268], ["La", 0.9248, 0.6427, 0.69], ["N", 0.4129, 0.1534, 0.7229], ["Y", 0.6046, 0.2793, 0.7496], ["O", 0.3365, 0.6545, 0.9612], ["N", 0.6584, 0.2733, 0.9015], ["La", 0.6545, 0.038, 0.8769], ["La", 0.8774, 0.0466, 0.8262], ["O", 0.6256, 0.0441, 0.6623], ["O", 0.1638, 0.0845, 0.7579], ["La", 0.3375, 0.0317, 0.9348], ["Y", 0.7165, 0.1957, 0.9394], ["O", 0.9054, 0.5817, 0.9115], ["O", 0.2409, 0.9076, 0.792], ["N", 0.857, 0.1626, 0.6123], ["N", 0.5219, 0.0039, 0.9586], ["Y", 0.0574, 0.2961, 0.773], ["O", 0.5007, 0.7139, 0.6721], ["N", 0.648, 0.7599, 0.7314], ["N", 0.4747, 0.4732, 0.6148], ["N", 0.2537, 0.5261, 0.8959], ["Y", 0.5609, 0.5893, 0.6967], ["Y", 0.1745, 0.0704, 0.8022], ["Y", 0.868, 0.4042, 0.883], ["O", 0.3764, 0.8022, 0.7189], ["O", 0.6437, 0.8813, 0.6053], ["O", 0.0424, 0.5181, 0.7103], ["Y", 0.626, 0.9237, 0.6985], ["La", 0.2669, 0.7802, 0.8749], ["N", 0.6697, 0.293, 0.6134], ["Y", 0.6761, 0.4652, 0.6369], ["N", 0.0791, 0.2827, 0.6571]]}, "definitions": "The barrier for holes is the channel's valence edge less the insulator's, and that for electrons is the insulator's conduction edge less the channel's. By our own rule, the glass's valence edge passes over one filled level for every 20 anions, which in oxides usually puts it 0.2 to 0.7 eV under the highest, and with nitrogen can put it further. Its conduction edge passes over up to as many empty levels that are spread over fewer than ten atoms.", "run_times": ["r²SCAN and HSE06 on the channel's crystal (4 atoms): 11 s on 16 vCPUs (Intel Xeon).", "melt, quench and vibrations of the glass with PET-MAD, 6 runs (97 atoms): 1,298 to 1,517 s each on 4 vCPUs (AMD EPYC).", "r²SCAN relaxation of the glass in the DFT code, 6 runs (97 atoms): 218 to 1,048 s each on 16 vCPUs (AMD EPYC, Intel Xeon).", "levels of the glass in the DFT code, once with HSE06 and twice with dielectric-dependent PBE0, 6 runs (97 atoms): 359 to 1,038 s each on 16 vCPUs (Intel Xeon).", "melt and quench of the insulator on the channel with PET-MAD, 10 runs (277 atoms): 1,206 to 1,757 s each on 16 vCPUs (AMD EPYC).", "r²SCAN relaxation of the stack in the DFT code, 10 runs (367 atoms): 575 to 2,028 s each on 16 vCPUs (AMD EPYC, Intel Xeon)."]}